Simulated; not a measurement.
{"formula": "Rb3K2AuSb2", "space_group": "R-3m", "property": "Mössbauer parameters", "of": {"nucleus": "197Au"}, "method": {"name": "r²SCAN+rVV10", "program": "dft", "known_error": "Those of linear gold(I) were 11 to 38% too small, and those of square-planar gold(III) up to 1.9 mm/s off, most of all where the measured one is near zero."}, "notes": ["Spin–orbit coupling is left out, which can move the gradients at and beside Au and Sb. In our tests it moved some heavy elements' by next to nothing, and Bi's in Bi₂Se₃ by over half.", "The line was fitted to shifts from −1.47 to +2.45 mm/s, so one outside that range may be further off.", "The remaining notes are on the crystal's structure and ground state.", "The gap in r²SCAN+rVV10 is typically 20 to 30% too narrow, by our tests.", "With spin–orbit coupling a gap in r²SCAN+rVV10 is usually too narrow, so it needn't be nearer the real one than the gap without."], "values": {"sites": {"Au": {"isomer_shift_mm_per_s": null, "quadrupole_splitting_mm_per_s": -5.52, "Vzz_1e21_V_per_m2": -52.1, "asymmetry": 0, "Vzz_axis": "along c (towards a neighbouring Sb)"}}}, "structure": {"cell": {"a": 6.016, "c": 28.842}, "sites": [["Rb", "3a", 0, 0, 0], ["Rb", "6c", 0, 0, 0.1362], ["K", "6c", 0, 0, 0.2841], ["Au", "3b", 0, 0, 0.5], ["Sb", "6c", 0, 0, 0.408]], "relaxed_in": "r²SCAN+rVV10", "starting_structure": "a calculated one from the Open Quantum Materials Database"}, "ground_state": {"method": "r²SCAN+rVV10", "program": "dft", "energy_above_hull_meV_per_atom": 0, "magnetic_order": "none"}, "notes_on_the_results": {"notes": ["The parameters are for atoms at rest. Velocities are for the γ ray of 77.3 keV. The splitting has the sign of eQVzz, for the ground level's tabulated quadrupole moment Q of +547 mb (Stone, IAEA, INDC(NDS)-0833, 2021).", "At Au the isomer shift comes out as +4.23 mm/s.", "By Löwdin's projections in the DFT code, Au's d orbitals hold 9.79 electrons, and dxy + dx²−y² − (dxz + dyz)/2 − dz² is +0.15, with z along the axis of Vzz. These counts move charge from anions to cations, so they compare only between sites with like neighbours, and to about 0.03 electron. A positive imbalance makes Vzz more positive, but uneven p orbitals, which aren't counted, often outweigh it.", "The isomer shift is against a source in Pt, from the density at the nucleus by a straight line that is fitted to the measured shifts of 12 sites. It misses those by nearly a fifth of their range, so the shift isn't given as a value."]}, "run_times": {"this_property": ["r²SCAN+rVV10 single point with electric field gradients (8 atoms, 196 k-points): 23 s on 4 vCPUs (Intel Xeon).", "r²SCAN+rVV10 single point (8 atoms, 196 k-points): 27 s on 4 vCPUs (Intel Xeon).", "Together these used 3.3 vCPU-minutes."]}}